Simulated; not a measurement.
{"formula": "TlFeNpO6", "space_group": "P-31c", "property": "magnetic ground state among collinear orders", "method": {"name": "r²SCAN", "program": "dft", "known_error": "On compounds of Ce, Yb and the actinides in our tests, it told rightly whether a magnet has a net moment or is an antiferromagnet in 29 of 41, and gave moments to 30 of 43 that have no magnetic order."}, "notes": ["The moments are spins alone, and a site's is that within a sphere whose radius is about 0.4 of its atom's shortest bond.", "The values with spin–orbit coupling rest on a further run, with no atom moved and the spins started along c. All the others leave it out. A small change in an actinide's spin doesn't show that the coupling matters little.", "A partly filled 5f shell has several states in r²SCAN, and a calculation can end in one that is up to 0.1 eV per atom above the lowest, with another gap and another ranking of the magnetic orders.", "The moments on neptunium are the spins alone, without the orbital moment, which opposes the spin and is usually as large or larger. The real moments on neptunium, and their order, may be quite different, or they may vanish.", "r²SCAN puts the filled 5f levels of neptunium too high and the empty ones too low, so the real gap may be much wider than r²SCAN's, as it was by 1.5 to 2 eV in our tests of three dioxides.", "With spin–orbit coupling a gap in r²SCAN is usually too narrow, so it needn't be nearer the real one than the gap without."], "caution": "Some of these results are doubtful; see the notes after them.", "structure": {"cell": {"a": 5.346, "c": 9.481}, "sites": [["Tl", "2b", 0, 0, 0], ["Fe", "2c", "1/3", "2/3", 0.25], ["Np", "2d", "2/3", "1/3", 0.25], ["O", "12i", 0.0063, 0.3565, 0.1362]], "relaxed_in": "r²SCAN", "starting_structure": "a calculated one from the Alexandria database"}, "values": {"magnetic_order": "antiferromagnetic", "kind_of_order_is_decided_in_this_method": true, "net_moment_μB_per_formula_unit": 0.0, "site_moments_μB": {"Fe": [3.82, -3.82], "Np": [1.02, -1.02], "O": [0.13, -0.13, 0.07, -0.07]}, "with_spin_orbit": {"sizes_of_spin_moments_μB": {"Fe": 3.82, "Np": 0.94}}, "without_it_on_the_same_k_points": {"sizes_of_spin_moments_μB": {"Fe": 3.82, "Np": 1.02}}, "list_of_orders": [{"order": "spins opposed in none of the Fe–Np pairs at 3.09 Å and all at 4.73 Å", "energy_meV_per_magnetic_atom": -2.2}, {"order": "the ground state's order (spins opposed in 1/3 of the Fe–Np pairs at 3.09 Å and all at 4.73 Å)", "energy_meV_per_magnetic_atom": -1.3}, {"order": "spins opposed in none of the Fe–Np pairs at 3.09 Å and half at 4.73 Å", "energy_meV_per_magnetic_atom": -1.1}, {"order": "parallel spins", "energy_meV_per_magnetic_atom": 0}, {"order": "spins opposed in all of the Fe–Np pairs at 3.09 Å and none at 4.73 Å", "energy_meV_per_magnetic_atom": 6.8}, {"order": "Fe opposed to Np (spins opposed in all of the Fe–Np pairs at 3.09 Å and all at 4.73 Å)", "energy_meV_per_magnetic_atom": 14.9}]}, "ground_state": {"method": "r²SCAN", "program": "dft", "energy_above_hull_meV_per_atom": 54}, "notes_on_the_results": {"notes": ["By their coarse meshes of k-points, the list's energies can be several meV off.", "Spins are opposed in 1/3 of the Fe–Np pairs at 3.09 Å. The spins form (102) layers 1.1 to 2.2 Å apart, two up and two down.", "This is the lowest state found from 13 collinear starts. The list's distances and energies, per Fe or Np atom, are from rougher runs with fewer k-points, on the structure relaxed from parallel spins. With the two compared states relaxed and with the full k-points, this state lies 2.6 meV per Fe or Np atom below parallel spins. The order that is lowest in the list ends 0.4 meV per Fe or Np atom above this one. The list leaves out further states, from +0.1 up.", "In its magnetic order, a distortion strains the crystal by up to 0.8% and shifts atoms by up to 0.05 Å, which is averaged out in the structure that is given. Before that averaging, Np has 6 O (2 at 2.04, 2 at 2.05 and 2 at 2.09 Å); Fe has 6 O (2 at 2.00, 2 at 2.02 and 2 at 2.03 Å).", "The ground state's band edges weren't searched for again with spin–orbit coupling, so its gap with that may be too wide."]}}